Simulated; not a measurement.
{"material": "amorphous SiO₂/largely crystalline HfO₂ with an oxide layer of 75% Ac and 25% Sr", "family": "dipole layers between amorphous silica and largely crystalline hafnia", "design": {"dopant": "Ac", "codopant": "Sr", "share": 25}, "added_cations_1e14_per_cm2": {"Ac": 5.44, "Sr": 1.81}, "method": "Learned potentials made this structure. NEP89 quenched the two films, and PET-MAD relaxed them, and then, with every mass set to 25 u, melted the middle of the stack at 5000 K, held it at 3200 K for 4.5 ps, cooled it to 1400 K in 9 ps and then to 100 K, and relaxed it. r²SCAN at 500 eV (PAW, Γ point, dipole correction) then relaxed it for up to 12 steps, towards 0.12 eV/Å. Atoms tagged 0 stayed where the potentials put them, and those tagged 2 moved as one body. The undoped stacks' and crystalline oxides' values were calculated beforehand in the DFT code, with the same PAW files. A threshold shift is the vacuum step of a blank, which is the same stack with a layer of HfO₂, less this stack's.", "check_against_measurements": "This method missed its check: for six elements, differences between mean shifts were 0.32 V off, where 0.25 was allowed and predicting no change gives 0.44. That supports a large change's direction, and not its size. The other quantities are unchecked. No measured shift was compared for Ac. Measured with Sr alone, in other stacks: the most negative of five caps of unknown dose (Kirsch et al., Applied Physics Letters, 2008), whose shifts were 0.25 to 0.6 V in size (Sivasubramani et al., VLSI Symposium 2007).", "limits": "There is no silicon channel, gate metal or fixed charge, and the layer was put at the interface by hand. The potentials have no explicit long-range electrostatics. PET-MAD's energies favour large dipoles more than r²SCAN's do, so it probably exaggerates differences between layers. The slab's free faces can set its gap. The melt's height is fixed by an assumed volume for each oxide, which the added thickness mostly repeats.", "note": "This is one small glass. Its step scatters from glass to glass by 0.6 to 1.2 V, depending on the layer, so only the mean of many is a prediction. A state's shares are as the DFT code divides it among the atoms, and another division would give other shares.", "zero_of_the_shifts": "The blank only adds HfO₂ to HfO₂, which should shift nothing, yet its vacuum step lies 0.26 ± 0.05 V from that of the stack with no layer, for an unknown cause. So the zero of these shifts is unsure by about that much, and those from the blank were mostly more negative than the measured ones.", "threshold_shift_of_all_cells_V": {"mean": -0.721, "standard_error": 0.079, "cells": 128, "mean_from_the_stack_with_no_layer": -0.456}, "r2SCAN": {"vacuum_step_hafnia_less_silica_eV": -0.561, "slab_gap_eV": 3.558, "highest_filled_state_shares": {"O": 0.88, "Si": 0.0, "Hf": 0.01, "Ac": 0.1, "Sr": 0.01}, "lowest_empty_state_shares": {"O": 0.52, "Si": 0.03, "Hf": 0.02, "Ac": 0.41, "Sr": 0.03}, "threshold_shift_V": -0.446, "largest_force_left_eV_per_angstrom": 0.103, "dopants": {"Ac": {"effective_coordination_number": 5.21, "oxygen_bond_angstrom": 2.5, "share_of_its_oxygens_on_Si": 0.18, "share_of_its_oxygens_on_Hf": 0.64}, "Sr": {"effective_coordination_number": 5.64, "oxygen_bond_angstrom": 2.538, "share_of_its_oxygens_on_Si": 0.25, "share_of_its_oxygens_on_Hf": 0.5}}, "Si_O_Si_bridges": 46, "oxygens_on_one_Si": 4, "O_O_bonds": 0}, "structure_from_the_learned_potentials": {"cell_angstrom": [10.5, 10.5, 30.0], "elements": "O Si O Si O O O O O O Si O Si O O O O Si O Si O O O Si O O Si O O O O Si Si Si O O Si O Si O O O O O O O Si Si Si O Si O Si Si O Si O O O O Si O Si Si O O O O O O Si O O Hf O O Hf Hf Hf Hf O Hf O O Hf O Hf Hf Hf Hf O Hf O O O Hf O O Hf Hf O O O O O O O O O O O Hf Hf O O O O O Hf O Hf Hf O Hf Hf O O O Hf O O O O O O O Hf O O O O O O O O O Ac O O O O O Sr Ac Sr O O Ac Ac Ac O Ac O", "tags": "0111001110100100101001000110011000001110001100011101000001111011111110112112122221121222211112211221122221221212112122212112111222211211111212111111111111111111111", "positions_angstrom": [[3.092, 1.121, 7.753], [9.859, 8.59, 11.741], [5.456, 5.892, 9.798], [5.975, 9.231, 10.986], [2.183, 6.984, 5.962], [3.866, 6.94, 8.003], [1.772, 2.288, 9.698], [10.043, 8.243, 10.13], [10.472, 10.099, 11.91], [9.058, 6.115, 8.671], [3.084, 10.037, 11.018], [5.565, 9.463, 7.595], [1.804, 0.98, 8.719], [10.328, 5.811, 10.707], [3.583, 2.873, 5.939], [0.832, 9.074, 6.601], [9.482, 1.357, 10.116], [8.568, 6.41, 7.161], [2.06, 10.195, 9.723], [7.041, 9.083, 8.156], [3.903, 4.361, 8.236], [0.427, 7.654, 12.606], [1.005, 6.893, 8.274], [4.42, 4.039, 6.722], [9.868, 6.897, 6.271], [5.815, 7.765, 11.746], [7.022, 1.404, 12.134], [9.535, 0.22, 5.592], [8.294, 2.97, 8.222], [0.672, 2.104, 12.058], [4.551, 9.679, 10.394], [8.001, 0.454, 6.125], [0.483, 0.132, 6.327], [3.167, 1.306, 6.148], [6.786, 10.088, 5.387], [8.024, 4.979, 6.538], [3.17, 5.146, 11.829], [7.458, 5.699, 11.646], [9.024, 5.139, 11.465], [7.524, 7.674, 7.403], [7.779, 2.079, 5.947], [0.487, 0.898, 7.774], [7.015, 9.003, 9.762], [9.736, 5.173, 12.963], [7.997, 10.326, 7.654], [5.934, 3.531, 6.929], [3.774, 6.914, 6.358], [8.361, 2.507, 9.794], [2.11, 2.267, 11.288], [2.793, 9.054, 12.234], [7.532, 3.424, 6.87], [4.742, 5.462, 12.261], [3.947, 5.738, 9.109], [5.308, 9.598, 5.998], [4.627, 8.132, 5.646], [0.841, 7.464, 6.75], [4.285, 0.281, 5.58], [7.01, 1.961, 10.56], [6.445, 10.352, 12.075], [8.457, 8.367, 12.405], [9.947, 1.104, 11.665], [4.343, 5.45, 5.894], [10.32, 6.815, 9.419], [5.912, 6.18, 11.32], [8.841, 3.738, 10.74], [2.075, 5.706, 12.875], [2.907, 3.575, 11.755], [2.917, 5.792, 10.347], [8.631, 1.333, 12.606], [1.712, 0.873, 5.516], [0.538, 6.157, 13.259], [6.351, 2.297, 13.261], [3.706, 3.155, 22.606], [6.456, 4.847, 19.263], [3.985, 7.51, 15.169], [8.906, 8.401, 24.561], [1.557, 8.457, 18.87], [10.203, 3.15, 24.189], [2.292, 8.402, 23.088], [4.955, 3.15, 24.19], [6.426, 10.15, 22.798], [6.563, 1.486, 19.145], [2.654, 10.238, 18.902], [8.955, 6.649, 22.603], [9.048, 10.276, 20.52], [8.906, 1.403, 24.56], [10.203, 6.65, 24.188], [10.204, 10.149, 24.189], [7.54, 1.4, 23.085], [1.173, 5.072, 19.4], [10.229, 4.918, 20.788], [3.911, 3.108, 20.485], [5.07, 4.892, 20.74], [8.955, 10.149, 22.603], [3.657, 8.403, 24.564], [0.677, 3.163, 16.789], [10.287, 1.447, 20.718], [3.656, 4.907, 24.565], [2.29, 4.903, 23.089], [4.012, 6.699, 20.424], [8.041, 0.03, 18.782], [0.847, 4.9, 24.611], [3.656, 1.404, 24.563], [8.906, 4.902, 24.561], [1.178, 6.652, 22.8], [2.634, 6.595, 18.888], [8.957, 3.151, 22.602], [6.1, 8.4, 24.609], [7.833, 3.229, 18.966], [6.428, 3.15, 22.8], [0.929, 5.116, 17.363], [4.954, 10.15, 24.19], [1.264, 1.291, 19.331], [8.157, 8.416, 20.818], [6.099, 1.4, 24.611], [7.939, 6.294, 18.756], [1.177, 3.151, 22.801], [1.178, 10.152, 22.801], [7.541, 4.9, 23.085], [7.772, 1.436, 20.923], [2.29, 1.402, 23.089], [8.97, 6.559, 20.483], [0.093, 6.962, 19.316], [7.54, 8.401, 23.086], [4.056, 10.154, 20.411], [5.267, 3.165, 18.817], [2.539, 4.835, 20.89], [3.706, 10.152, 22.605], [4.954, 6.65, 24.189], [6.427, 6.65, 22.798], [3.706, 6.653, 22.605], [7.72, 4.915, 20.95], [5.116, 1.444, 20.705], [0.848, 8.401, 24.613], [6.736, 1.63, 16.89], [2.57, 1.405, 20.953], [9.17, 3.166, 20.483], [8.19, 8.805, 16.189], [0.152, 3.219, 18.952], [0.848, 1.4, 24.613], [2.66, 2.912, 18.813], [6.099, 4.899, 24.611], [5.096, 8.392, 20.412], [2.558, 8.375, 20.855], [5.15, 4.058, 16.081], [7.793, 5.967, 15.314], [3.472, 5.671, 16.5], [9.486, 2.929, 15.822], [0.151, 9.796, 19.436], [2.395, 3.274, 15.867], [5.188, 6.274, 18.561], [1.248, 8.356, 16.923], [6.946, 7.91, 14.159], [8.834, 0.528, 16.545], [6.528, 8.425, 18.416], [0.709, 6.497, 14.821], [0.719, 1.202, 17.335], [7.247, 3.734, 15.013], [9.56, 6.814, 16.65], [2.193, 8.633, 14.449], [3.102, 1.053, 11.661], [4.228, 2.026, 16.814], [5.235, 0.027, 18.649]]}, "structure_after_r2SCAN": {"cell_angstrom": [10.5, 10.5, 30.0], "elements": "O Si O Si O O O O O O Si O Si O O O O Si O Si O O O Si O O Si O O O O Si Si Si O O Si O Si O O O O O O O Si Si Si O Si O Si Si O Si O O O O Si O Si Si O O O O O O Si O O Hf O O Hf Hf Hf Hf O Hf O O Hf O Hf Hf Hf Hf O Hf O O O Hf O O Hf Hf O O O O O O O O O O O Hf Hf O O O O O Hf O Hf Hf O Hf Hf O O O Hf O O O O O O O Hf O O O O O O O O O Ac O O O O O Sr Ac Sr O O Ac Ac Ac O Ac O", "tags": "0111001110100100101001000110011000001110001100011101000001111011111110112112122221121222211112211221122221221212112122212112111222211211111212111111111111111111111", "positions_angstrom": [[3.092, 1.121, 7.753], [9.782, 8.605, 11.677], [5.468, 5.876, 9.75], [5.957, 9.241, 10.914], [2.183, 6.984, 5.962], [3.866, 6.94, 8.003], [1.787, 2.249, 9.737], [9.943, 8.261, 10.059], [10.468, 10.099, 11.892], [9.058, 6.115, 8.671], [3.088, 9.959, 10.902], [5.565, 9.463, 7.595], [1.804, 0.98, 8.719], [10.364, 5.788, 10.649], [3.583, 2.873, 5.939], [0.832, 9.074, 6.601], [9.514, 1.372, 10.098], [8.568, 6.41, 7.161], [2.051, 10.154, 9.638], [7.041, 9.083, 8.156], [3.903, 4.361, 8.236], [0.434, 7.673, 12.398], [1.005, 6.893, 8.274], [4.42, 4.039, 6.722], [9.868, 6.897, 6.271], [5.773, 7.764, 11.624], [6.979, 1.394, 12.059], [9.535, 0.22, 5.592], [8.294, 2.97, 8.222], [0.66, 2.08, 12.101], [4.582, 9.76, 10.266], [8.001, 0.454, 6.125], [0.483, 0.132, 6.327], [3.167, 1.306, 6.148], [6.786, 10.088, 5.387], [8.024, 4.979, 6.538], [3.199, 5.086, 11.823], [7.482, 5.707, 11.559], [9.059, 5.156, 11.445], [7.524, 7.674, 7.403], [7.779, 2.079, 5.947], [0.487, 0.898, 7.774], [7.05, 9.011, 9.746], [9.777, 5.258, 12.926], [7.997, 10.326, 7.654], [5.934, 3.531, 6.929], [3.774, 6.914, 6.358], [8.383, 2.513, 9.789], [2.108, 2.212, 11.334], [2.84, 8.835, 11.972], [7.532, 3.424, 6.87], [4.784, 5.423, 12.212], [3.947, 5.738, 9.109], [5.308, 9.598, 5.998], [4.627, 8.132, 5.646], [0.841, 7.464, 6.75], [4.285, 0.281, 5.58], [7.021, 1.926, 10.48], [6.397, 10.338, 12.033], [8.412, 8.431, 12.403], [9.926, 1.104, 11.656], [4.343, 5.45, 5.894], [10.311, 6.827, 9.407], [5.935, 6.175, 11.268], [8.856, 3.727, 10.764], [2.096, 5.678, 12.824], [2.96, 3.497, 11.783], [2.924, 5.722, 10.34], [8.583, 1.301, 12.558], [1.712, 0.873, 5.516], [0.595, 6.243, 13.166], [6.238, 2.297, 13.108], [3.35, 3.642, 22.168], [6.09, 5.324, 18.836], [3.816, 8.124, 14.998], [8.551, 8.888, 24.123], [1.194, 8.959, 18.445], [9.848, 3.637, 23.751], [1.936, 8.89, 22.65], [4.6, 3.638, 23.752], [6.071, 10.638, 22.36], [6.229, 1.97, 18.689], [2.31, 10.704, 18.447], [8.6, 7.137, 22.165], [8.674, 10.761, 20.084], [8.55, 1.89, 24.122], [9.847, 7.137, 23.75], [9.849, 10.637, 23.752], [7.184, 1.888, 22.647], [0.78, 5.621, 19.027], [9.83, 5.436, 20.384], [3.57, 3.569, 20.034], [4.707, 5.37, 20.321], [8.6, 10.636, 22.165], [3.302, 8.891, 24.126], [0.302, 3.617, 16.44], [9.911, 1.92, 20.318], [3.301, 5.394, 24.127], [1.935, 5.391, 22.651], [3.663, 7.183, 19.981], [7.689, 0.497, 18.356], [0.492, 5.388, 24.173], [3.301, 1.891, 24.125], [8.551, 5.389, 24.124], [0.822, 7.14, 22.362], [2.258, 7.104, 18.464], [8.601, 3.638, 22.164], [5.744, 8.887, 24.171], [7.514, 3.728, 18.539], [6.073, 3.637, 22.362], [0.549, 5.562, 17.026], [4.599, 10.637, 23.752], [0.901, 1.745, 18.941], [7.773, 8.907, 20.412], [5.743, 1.887, 24.174], [7.58, 6.773, 18.318], [0.822, 3.638, 22.364], [0.822, 10.64, 22.363], [7.186, 5.388, 22.647], [7.411, 1.928, 20.494], [1.934, 1.889, 22.651], [8.573, 7.061, 20.044], [-0.288, 7.488, 18.916], [7.184, 8.888, 22.648], [3.707, 10.64, 19.97], [4.936, 3.646, 18.41], [2.178, 5.305, 20.452], [3.35, 10.639, 22.167], [4.598, 7.137, 23.751], [6.071, 7.137, 22.36], [3.351, 7.141, 22.167], [7.335, 5.415, 20.523], [4.766, 1.918, 20.29], [0.493, 8.888, 24.175], [6.395, 2.103, 16.52], [2.214, 1.872, 20.539], [8.828, 3.649, 20.059], [7.74, 9.2, 15.905], [-0.118, 3.698, 18.637], [0.493, 1.887, 24.175], [2.37, 3.261, 18.356], [5.743, 5.387, 24.173], [4.732, 8.878, 19.979], [2.198, 8.863, 20.433], [4.725, 4.462, 15.693], [7.434, 6.354, 14.993], [3.075, 6.108, 16.124], [9.124, 3.388, 15.484], [-0.183, 10.279, 19.085], [1.971, 3.665, 15.453], [4.817, 6.753, 18.166], [0.792, 8.907, 16.509], [6.456, 8.28, 14.064], [8.502, 0.936, 16.087], [6.136, 8.902, 17.926], [0.771, 6.766, 14.668], [0.295, 1.658, 16.973], [6.865, 4.108, 14.717], [9.222, 7.242, 16.253], [1.935, 9.068, 14.157], [3.005, 0.916, 11.705], [3.826, 2.413, 16.411], [4.87, 0.515, 18.225]]}, "run_times": ["melt and quench of 2 cells with the learned potential PET-MAD, 64 runs (163 atoms): 2,123 to 6,211 s each on 4 vCPUs (AMD EPYC, Intel Xeon).", "r²SCAN relaxation, 128 runs (163 atoms): 343 to 2,501 s each on 16 vCPUs (AMD EPYC, Intel Xeon).", "HSE06 single point, 4 runs (163 atoms): 776 to 2,224 s each on 16 vCPUs (AMD EPYC, Intel Xeon)."]}